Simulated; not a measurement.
{"formula": "AgCd2AlS4", "space_group": "I-42m", "property": "point defect", "of": {"defect": "interstitial H"}, "method": {"name": "r²SCAN supercell at one k-point, searched from several starting structures in PBEsol, corrected for its size, and set against HSE06's band edges", "program": "VASP 6.6.1, with our DFT code for the band edges and the permittivity, and pydefect 0.10.1 for the correction", "known_error": "Hydrogen's levels were 0.07 eV from measured ones on average in eight semiconductors; formation energies were 0.5 eV off for Schottky and Frenkel pairs, nearly all in halides, and a like calculation of neutral oxygen vacancies was 0.8 eV off."}, "notes": ["Charges from +1 to −1 were calculated, in a supercell of 48 atoms whose images lie 10.7 Å apart. There, at one mean-value k-point, away from Γ, VASP relaxed eleven defect structures with PBEsol, and then, with r²SCAN, the best at each charge that the defect held. A relaxation stops, often at its first step in the second functional, once it is predicted to gain under 4 meV more in the first or 8 meV in the second, and that gain is counted. One that runs out of steps may have up to 50 meV left. The size correction (after Kumagai and Oba) uses a static permittivity of 8.3 to 8.6 by axis.", "H₂ is taken as no richer than at 1000 K and 1 bar, and all else is at 0 K. Steam and hydrogen's other gaseous compounds are counted only as solids at 0 K, so in a crystal that hydrogen reduces easily the true formation energy is higher.", "Only its likeliest places were calculated, so a lower one may have been missed. Only the nearest neighbours are listed, so longer bonds may be left out. HSE06 often makes so wide a gap too narrow, by a few tenths of an eV or, in the widest, by over 2 eV, so levels may lie further from one edge or both than is given, and one just inside the true gap may be missed. The edges' error also passes into the formation energies of charged states, and of those with a shallow or localised carrier.", "The remaining notes are on the crystal's structure and ground state.", "r²SCAN puts Cu's and Ag's filled d levels too high, so such a compound's gap is typically 0.6 to 1.1 eV too narrow, and can close."], "values": {"host_band_gap_eV": 2.47, "stable_charges": [1, -1], "transition_levels": [{"charges": "+1/-1", "above_valence_band_eV": 2.02, "below_conduction_band_eV": 0.45}], "formation_energy_with_fermi_level_at_valence_band_top_eV": {"+1": -0.01, "-1": 4.04}, "formation_energy_with_fermi_level_in_mid_gap_eV": 1.23, "growth_for_these_energies": {"favours_the_defect": "most", "chemical_potentials_from_elements_at_0_K_eV": {"H": -0.71}, "in_equilibrium_with": ["H₂ gas at 1000 K and 1 bar"]}}, "structure": {"cell": {"a": 5.818, "c": 10.997}, "sites": [["Ag", "2a", 0, 0, 0], ["Cd", "4d", 0, 0.5, 0.25], ["Al", "2b", 0, 0, 0.5], ["S", "8i", 0.2271, 0.2271, 0.3843]], "relaxed_in": "r²SCAN", "starting_structure": "a calculated one, made by putting other elements into a structure from the Materials Project or the Crystallography Open Database and relaxing it with the learned potential PET-OMat"}, "ground_state": {"method": "r²SCAN", "program": "our DFT code", "energy_above_hull_meV_per_atom": 0, "magnetic_order": "none"}, "notes_on_the_results": {"notes": ["Aligned by the mean electrostatic potential, HSE06's valence-band top lies 0.52 eV below r²SCAN's, and its conduction-band bottom 0.17 eV above r²SCAN's, whose gap is 1.79 eV with the supercell's settings. Unless it is said below, a deep level stays put while those edges move, so its depth changes by that edge's shift.", "The level (+1/−1) takes more than one electron at once (negative U), and there the charge 0 lies 0.41 eV higher by a hydrogen-like estimate.", "At a charge of +1, it has 1 S at 1.38 Å. At a charge of −1, it has 1 Al at 1.70 Å and 1 Cd at 2.28 Å."]}, "run_times": {"this_property": ["Our DFT code, r²SCAN single point (8 atoms, 75 k-points): 7 s on 4 vCPUs (AMD EPYC).", "Our DFT code, HSE06 single point with band energies (8 atoms, 75 k-points, bands at 2 k-points): 58 s on 16 vCPUs (AMD EPYC).", "Our DFT code, r²SCAN single point with band energies (8 atoms, 5×5×5 k-mesh, bands at 4 k-points): 8 s on 4 vCPUs (AMD EPYC).", "Our DFT code, r²SCAN DFPT Γ-point phonons, permittivity and Born charges with their ground state (8 atoms, 75 k-points, further k-points of its own for the field's response): 75 s on 4 vCPUs (Intel Xeon 6975P-C).", "pydefect, finite-size charge corrections, 11 runs: 2 s each on 4 vCPUs (AMD EPYC), summing to 22 s.", "Its runs, timed or not, include those on the perfect crystal, and any on an element, but not those behind its hull of competing phases."]}}